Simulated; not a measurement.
{"formula": "LaMg4Ag5", "space_group": "P4/mmm", "property": "relaxed structure and formation energy", "method": {"name": "r²SCAN", "program": "dft", "known_error": "On alloys and other crystals with few anions or none in our tests, it missed measured formation enthalpies by 0.05 eV per atom and volumes by 1.5% on average. Its competing phases and elements may have used any of our builds. Put on one zero, their energies agreed within 0.13 meV per atom in nine of ten, but about one magnetic run in fifty ended in another state."}, "notes": ["A learned potential took the relaxation's first steps, and DFT finished it. No distortion of lower symmetry was looked for, except any that an order of spins or orbitals brings, so the crystal may be unstable against one.", "The hull is built from a list of measured and predicted phases of these elements, in the same method. Most of those were relaxed by a learned potential and then loosely by DFT, which in a few left the potential's cell as it was.", "In our tests the cohesive energies of 22 transition metals missed by 0.4 eV per atom on average, and a compound carries its elements' errors in proportion.", "The states at the Fermi level are averaged over about 0.1 eV.", "A label such as Mg1 counts that element's sites, in the structure's order.", "The formation energy is relative to double hcp La, hcp Mg and fcc Ag.", "Our list of phases has no other structure of this formula, so none was compared."], "values": {"formation_energy_eV_per_atom": -0.202, "energy_above_hull_meV_per_atom": 42, "cohesive_energy_eV_per_atom": 2.71, "band_gap_eV": 0.0, "states_at_fermi_level_per_eV_per_atom": 0.45, "unenhanced_sommerfeld_coefficient_mJ_per_K2_per_mol_of_atoms": 1.06, "density_g_per_cm3": 6.54, "volume_Å3_per_atom": 19.69, "magnetic_order": "none", "dimensions_of_bonding": 3, "is_polar": false, "nearest_neighbours_Å": {"Mg–Ag": 2.84, "La–Ag": 3.31}, "neighbours": {"La": "8 Ag at 3.31 Å and 4 La at 3.36 Å [cuboctahedron]", "Mg1": "8 Ag (4 at 2.84 and 4 at 2.89 Å) and 1 Mg at 3.25 Å", "Mg2": "8 Ag at 2.87 Å and 6 Mg (1 at 3.22, 1 at 3.25 and 4 at 3.36 Å)", "Ag1": "8 Mg at 2.87 Å and 6 Ag (2 at 3.22 and 4 at 3.36 Å)", "Ag2": "4 Mg at 2.84 Å, 5 Ag (1 at 3.20 and 4 at 3.36 Å) and 4 La at 3.31 Å", "Ag3": "8 Mg (4 at 2.87 and 4 at 2.89 Å) and 6 Ag (1 at 3.20, 1 at 3.22 and 4 at 3.36 Å)"}, "shortest_distances_of_other_pairs_Å": {"La–Mg": 3.87}, "lowest_mixture_of_other_formulas": [{"formula": "LaMg2Ag4", "space_group": "I4/mmm", "share_of_atoms": 0.525, "formation_energy_eV_per_atom": -0.273, "structure_is_from": "OQMD"}, {"formula": "MgAg", "space_group": "Pm-3m", "share_of_atoms": 0.3, "formation_energy_eV_per_atom": -0.211, "structure_is_from": "the Materials Project"}, {"formula": "LaMg4Ag2", "space_group": "P4_2/mnm", "share_of_atoms": 0.175, "formation_energy_eV_per_atom": -0.213, "structure_is_from": "Alexandria"}], "energy_above_that_mixture_meV_per_atom": 42}, "structure": {"cell": {"a": 3.358, "c": 17.459}, "sites": [["La", "1a", 0, 0, 0], ["Mg", "2g", 0, 0, 0.2215], ["Mg", "2g", 0, 0, 0.4078], ["Ag", "1d", 0.5, 0.5, 0.5], ["Ag", "2h", 0.5, 0.5, 0.1323], ["Ag", "2h", 0.5, 0.5, 0.3158]], "relaxed_in": "r²SCAN", "before_relaxation": {"source": "a calculated one from the Alexandria database", "space_group": "P4/mmm", "cell": {"a": 3.42, "c": 17.288}, "sites": [["La", "1a", 0, 0, 0], ["Mg", "2g", 0, 0, 0.2202], ["Mg", "2g", 0, 0, 0.4071], ["Ag", "1d", 0.5, 0.5, 0.5], ["Ag", "2h", 0.5, 0.5, 0.1317], ["Ag", "2h", 0.5, 0.5, 0.315]]}}, "notes_on_the_results": {"notes": ["The relaxed crystal is itself among the listed phases, one from Alexandria.", "No lower state came from starting with parallel or opposed spins. The first, coarse run had moments, which died in the relaxation."]}, "run_times": {"relaxation_and_ground_state": ["The learned potential PET-MAD, first guess at the structure, which DFT may not use (10 atoms): 8 s on 4 vCPUs (Intel Xeon).", "r²SCAN single point, 10 runs: from 9 s (10 atoms, 162 k-points, light settings) to 22 s (20 atoms, 81 k-points, spin-polarised, light settings) on 4 vCPUs (AMD EPYC), summing to 2.5 min.", "r²SCAN single point, 3 runs (20 atoms, spin-polarised, light settings): from 12 s (98 k-points) to 22 s (100 k-points) on 16 vCPUs (AMD EPYC), summing to 49 s.", "r²SCAN relaxation, 3 runs (10 atoms, 4 steps): from 9 s (484 k-points) to 18 s (256 k-points, spin-polarised) on 16 vCPUs (AMD EPYC), summing to 43 s.", "r²SCAN single point with band energies (10 atoms, 288 k-points, bands at 126 k-points): 11 s on 16 vCPUs (AMD EPYC).", "Together these used 38 vCPU-minutes."]}}